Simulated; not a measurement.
{"formula": "Ti2AlN", "space_group": "P6_3/mmc", "property": "sound speeds, the Debye temperature, and rough estimates of the thermal conductivity", "method": {"name": "Christoffel's equation for sound, starting from the crystal as relaxed in PBE", "program": "dft", "run_in": "PBE", "by_quantity": ["Debye temperature, longitudinal speed of sound, transverse speed of sound: PBE, from the elastic constants"], "in_general": "The elastic constants, from strained cells in the ground state's own method, give the speeds and the Debye temperature. Cahill's model gives the conductivity of a glass, and Slack's formula a rough one for the crystal, with no scattering calculated and the anharmonicity guessed from Poisson's ratio. In our test on 51 measured crystals, with r²SCAN's elastic constants, Slack's was typically off by a factor of 2.6, either way. The ground state's own program gives the stresses. Our own scripts fit the elastic constants to them, and apply the published formulas."}, "values": {"longitudinal_sound_speed_of_a_polycrystal_in_km/s": 8.54, "shear_sound_speed_of_a_polycrystal_in_km/s": 5.25, "Debye_mean_of_the_sound_speeds_in_km/s": 5.79, "highest_sound_speed_in_any_direction_in_km/s": 8.66, "lowest_sound_speed_in_any_direction_in_km/s": 4.92, "acoustic_impedance_of_a_polycrystal_in_MRayl": 36.7, "Debye_temperature_from_the_elastic_constants_in_K": 728, "least_lattice_thermal_conductivity_at_300_K_by_Cahill's_model_in_W/(m_K)": 1.4, "lattice_thermal_conductivity_at_300_K_by_Slack's_formula_in_W/(m_K)": null}, "structure": {"cell": {"a": 2.993, "c": 13.639}, "sites": [["Ti", "4f", "1/3", "2/3", 0.5854], ["Al", "2c", "1/3", "2/3", 0.25], ["N", "2a", 0, 0, 0]], "relaxed_in": "PBE", "starting_structure": "a calculated one from the Materials Project"}, "notes_on_the_results": {"notes": ["Sound, from the elastic constants by the DFT code's PBE: in a polycrystal 8.54 km/s lengthwise and 5.25 in shear, from a bulk modulus of 156 GPa, a shear modulus of 118 GPa and a density of 4.29 g/cm³. Its acoustic impedance is 36.7 MRayl.", "The three waves' speeds in km/s are 8.50, 5.42 and 5.31 along a; 8.16, 5.42 and 5.42 along c. Over all directions they range from 4.92 to 8.66.", "Debye temperature: 728 K, from a mean speed of 5.79 km/s, which is over the single crystal's directions and weights the slowest waves most.", "Cahill's model gives 1.40 W/(m K) at 300 K for the conductivity that its lattice would have as a glass, which is roughly the least that it could have.", "In PBE it is a metal, whose electrons carry and scatter heat, so Slack's estimate is left out."]}, "run_times": {"this_calculation": ["PBE relaxation in a fixed cell for the elastic constants, 4 runs (8 atoms, 2,645 k-points): from 13 s (3 steps) to 74 s (4 steps) on 16 vCPUs, summing to 2.2 min."]}}